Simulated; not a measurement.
{"formula": "Fe3Ir4", "space_group": "I4/mmm", "property": "plasma frequency and Fermi velocity", "method": {"name": "r²SCAN", "program": "The DFT code and BoltzTraP2 26.3.1", "known_error": "In our tests on 28 metals, its plasma frequencies missed the measured ones by 13% in the median and were mostly too high, most of all in the magnets Fe and FeSn, at 1.7 and 2.6 times the measured."}, "notes": ["BoltzTraP2 interpolated the bands from 1300 irreducible k-points. The sums over the Fermi surface are at 300 K, without spin–orbit coupling. The plasma frequency is Drude's, unscreened. All electrons are taken to have one mean free path λ, which isn't calculated. Correlations that make electrons heavier are left out.", "These are the figures of the magnetic order that is given, and can change much with that order.", "The remaining notes are on the crystal's structure and ground state.", "r²SCAN puts the magnetic metals Cr, Fe and Co too low in energy beside many of their compounds, so one that has been made can seem unstable, most of all where that element is among its competing phases.", "r²SCAN can give a metal moments that are too large, or that the real one lacks, and can choose the wrong order."], "caution": "The crystal's structure or ground state is in some doubt; see the notes after the results.", "structure": {"cell": {"a": 2.771, "c": 24.396}, "sites": [["Fe", "2a", 0, 0, 0], ["Fe", "4e", 0, 0, 0.2813], ["Ir", "4e", 0, 0, 0.1507], ["Ir", "4e", 0, 0, 0.4283]], "relaxed_in": "r²SCAN", "starting_structure": "a calculated one from the Alexandria database"}, "values": {"plasma_frequency_eV": 5.31, "rms_fermi_velocity_1e5_m_per_s": 4.13, "resistivity_times_mean_free_path_1e-16_ohm_m2": 8.19, "lowest_plasma_frequency_eV": 3.15, "highest_plasma_frequency_eV": 6.11, "resistivity_times_mean_free_path_along_best_axis_1e-16_ohm_m2": 6.31, "resistivity_times_mean_free_path_along_worst_axis_1e-16_ohm_m2": 20.2, "spin_polarisation_of_current_percent": 3}, "ground_state": {"method": "r²SCAN", "program": "dft", "energy_above_hull_meV_per_atom": 140, "magnetic_order": "ferrimagnetic", "kind_of_order_is_decided_in_this_method": false}, "notes_on_the_results": {"notes": ["The plasma frequency is 6.11 eV in the ab plane and 3.15 along c, with a root mean square of 5.31.", "The resistivity times λ is 6.31 × 10⁻¹⁶ Ω m² in the ab plane and 20.2 along c, with a harmonic mean of 8.19.", "The mean plasma frequency is 3.81 eV for the majority spin and 3.69 eV for the minority spin, which add in squares. In these sums the two spins have 0.46 and 0.39 states per eV and atom, with root-mean-square velocities of 4.01 and 4.26 × 10⁵ m/s. With one relaxation time, the current's spin polarisation is 3%, in favour of the majority spin.", "The remaining notes are on the crystal's structure and ground state.", "The magnetic order is undecided, since the lowest states are too close to rank with confidence."]}, "run_times": {"this_property": ["r²SCAN single point with band energies, 9 runs (7 atoms, 1,600 k-points, spin-polarised): from 18 s (bands at 210 k-points) to 25 s (bands at 433 k-points) on 16 vCPUs (AMD EPYC), summing to 3.1 min.", "BoltzTraP2, band interpolation and Boltzmann transport, 4 runs (7 atoms, 24 bands): from 12 s (92 irreducible k-points) to 31 s (1,300 irreducible k-points) on 4 vCPUs (Intel Xeon), summing to 74 s.", "Together these used 54 vCPU-minutes."]}}